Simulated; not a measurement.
{"formula": "SrPdO(AsO4)", "space_group": "C2/c", "property": "a calculation that gave no result", "of": {"calculation": "magnetocrystalline anisotropy", "settings": {"functional": "r2SCAN", "self-consistent": false}}, "method": {"name": "magnetocrystalline anisotropy, for the crystal as relaxed in r²SCAN", "program": "dft"}, "notes": ["The remaining notes are on the crystal's structure and ground state.", "r²SCAN can choose the wrong magnetic order, or give one to a crystal that really has none."], "caution": "The crystal's structure or ground state is in some doubt; see the notes after the results.", "structure": {"cell": {"a": 7.273, "b": 9.362, "c": 6.825, "beta": 103.35}, "sites": [["Sr", "4e", 0, 0.3621, 0.25], ["Pd", "4a", 0, 0, 0], ["As", "4e", 0, 0.7132, 0.25], ["O", "4e", 0, 0.0867, 0.25], ["O", "8f", 0.1273, 0.3931, 0.9282], ["O", "8f", 0.1362, 0.1792, 0.636]], "relaxed_in": "r²SCAN", "starting_structure": "a calculated one from the Alexandria database"}, "ground_state": {"method": "r²SCAN", "program": "dft", "energy_above_hull_meV_per_atom": 71, "magnetic_order": "antiferromagnetic"}, "notes_on_the_results": {"notes": ["The anisotropy is not settled, since r²SCAN loses the gap that the crystal has in its ground state; and since the spins' response to spin–orbit coupling could not be solved in second variation. The finest k-mesh has 192 points, with a smearing of 0.1 eV.", "The remaining notes are on the crystal's structure and ground state.", "In r²SCAN, a gap as narrow as this crystal's is often half the real one, or less."]}, "run_times": {"this_calculation": ["r²SCAN single point with force-theorem magnetic anisotropy, stopped by an error (16 atoms, 192 k-points, spin-polarised): 2.3 min on 16 vCPUs (AMD EPYC).", "r²SCAN single point (16 atoms, 192 k-points, spin-polarised): 77 s on 16 vCPUs (AMD EPYC).", "pymatgen, Ewald sums of magnetic dipoles: 1 s on 4 vCPUs (AMD EPYC).", "Together these used 57 vCPU-minutes."]}}